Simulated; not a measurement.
{"formula": "HfO2", "space_group": "Pca2_1", "property": "point defect", "of": {"defect": "In on Hf's site"}, "method": {"name": "r²SCAN supercell at one k-point, searched from several starting structures in PBEsol, relaxed in VASP, given its energies by single points in our DFT code, corrected for its size, and set against HSE06's band edges, with VASP's changes of energy in a larger supercell of 192 atoms", "program": "VASP 6.6.1 for the supercells' structures, with our DFT code for their energies, our DFT code for the band edges and the permittivity, and pydefect 0.10.1 for the correction", "known_error": "Twenty-four acceptors' levels were 0.26 eV from measured ones on average, and mostly too deep, and localised holes were up to 0.8 eV too deep; formation energies were 0.5 eV off for Schottky and Frenkel pairs, nearly all in halides, and a like calculation of neutral oxygen vacancies was 0.8 eV off; those tests had no larger supercell, with which 21 acceptors' error fell from 0.22 to 0.16 eV. All those tests but the oxygen vacancies' had VASP's energies for the supercells, and not our DFT code's. The cells weren't relaxed again in our DFT code, which would usually change the energies only slightly. A capture's relaxation and emission peak are more sensitive to that."}, "notes": ["Charges from +1 to −1 were calculated, in a supercell of 96 atoms whose images lie 10.5 Å apart. There, at one mean-value k-point, away from Γ, VASP relaxed 27 defect structures with PBEsol, and then, with r²SCAN, the best at each charge that the defect held. A relaxation stops, often at its first step in the second functional, once it is predicted to gain under 4 meV more in the first or 8 meV in the second, and that gain is counted. One that runs out of steps may have up to 50 meV left. The size correction (after Kumagai and Oba) uses a static permittivity of 19 to 24 by axis.", "The remaining notes are on the crystal's structure and ground state.", "The gap in r²SCAN is typically 20 to 30% too narrow, by our tests."], "caution": "Some of these results are doubtful; see the notes after them.", "values": {"host_band_gap_eV": 6.08, "stable_charges": [1, 0, -1], "further_charges_may_be_stable": true, "transition_levels": [{"charges": "+1/0", "above_valence_band_eV": null, "below_conduction_band_eV": null}, {"charges": "0/-1", "above_valence_band_eV": 0.83, "below_conduction_band_eV": 5.25, "kind": "hole localised at the defect"}], "formation_energy_with_fermi_level_at_valence_band_top_eV": {"+1": 1.48, "0": 1.98, "-1": 2.81}, "formation_energy_with_fermi_level_in_mid_gap_eV": -0.23, "growth_for_these_energies": {"favours_the_defect": "most", "chemical_potentials_from_elements_at_0_K_eV": {"In": -2.98, "Hf": -9.14}, "in_equilibrium_with": ["O₂ gas at 1000 K and 1 bar", "solid In₂O₃ from the Materials Project"]}, "unpaired_electrons": {"+1": 0, "0": 1, "-1": 0}, "capture_of_a_carrier": {"charge_before": 0, "captures": "electron", "zero_phonon_line_eV": 5.25, "relaxation_energy_eV": 1.1, "mean_phonon_energy_meV": 50, "huang_rhys_factor": 22.0, "classical_barrier_to_nonradiative_capture_eV": 3.9, "emission_peak_if_radiative_eV": 4.15, "emission_width_at_300_K_eV": 0.64}}, "structure": {"cell": {"a": 5.247, "b": 5.031, "c": 5.06}, "sites": [["Hf", "4a", 0.0325, 0.233, 0], ["O", "4a", 0.133, 0.43, 0.3602], ["O", "4a", 0.2321, 0.9611, 0.7499]], "relaxed_in": "r²SCAN", "starting_structure": "a calculated one from the Materials Project"}, "ground_state": {"method": "r²SCAN", "program": "our DFT code", "energy_above_hull_meV_per_atom": 20, "magnetic_order": "none"}, "notes_on_the_results": {"notes": ["Aligned by the mean electrostatic potential, HSE06's valence-band top lies 0.71 eV below r²SCAN's, and its conduction-band bottom 0.47 eV above r²SCAN's, whose gap is 4.90 eV with the supercell's settings. These values leave out spin–orbit coupling, which narrows the ground state's gap by 0.05 eV. Unless it is said below, a deep level stays put while those edges move, so its depth changes by that edge's shift.", "The formation energies and levels are from single points in our DFT code with r²SCAN, at the same k-point, on the structures that VASP relaxed: the perfect cell's and the defect's at charges of +1 and −1, and also as the trapped hole distorts it. The elements' energies are our DFT code's too, as the chemical potentials are. The structures, the spins, the orbitals that decide which states count, the changes in the larger supercell and the relaxation that follows a capture are VASP's. So are r²SCAN's own gap and band edges above, and the energy by which the perfect crystal traps a carrier, which therefore compares only roughly with the energies here.", "With r²SCAN, VASP also relaxed the states that are stable or nearly so in a larger supercell, of 192 atoms whose images lie 14.3 Å apart, and corrected them likewise. That changed their energies by −0.02 eV at +1, +0.01 eV at 0 with the hole trapped and −0.01 eV at −1. The results include those changes, while the structures, the relaxation that follows a capture and any other state's energy are the first cell's. Counting from the valence-band top, the first cell alone gave (+1/0) unsettled at 0.48 eV; (0/−1) at 0.85 eV.", "The level (+1/0) isn't settled, since if the localised hole comes out too deep, it comes out too near the valence band. The crossing (+1/−1) doesn't depend on that, and lies 0.67 eV above the valence-band top. At the level (0/−1) the hole is localised on a single O (one with 2 Hf and 1 In neighbours). Its energy is taken from the orbital that it empties, in the distorted cell with that orbital filled, since r²SCAN would spread it out, and moves with the valence-band top from r²SCAN to HSE06.", "At a charge of −1, it has 7 O at 2.08 to 2.39 Å, where Hf had 7 O at 2.03 to 2.24 Å. At a charge of +1, it has 7 O at 2.03 to 2.42 Å, where Hf had 7 O at 2.03 to 2.24 Å, and lies 0.3 Å off the site, and one O atom has moved 1.0 Å off its site, and two O have formed a bond of 1.53 Å. At a charge of 0 the defect has the localised hole. 68% of its orbital is on one O, with 13% on another O nearby. The first O's 2 bonds to Hf, of 2.08 Å, lengthen by 0.14 Å, and its bond to In, of 2.08 Å, lengthens by 0.05 Å.", "At a charge of 0 the defect can capture an electron from the conduction-band bottom, which frees 5.25 eV. The atoms then move, by 2.8 amu^½ Å in mass-weighted distance, and give 1.10 eV to phonons, so the emission peaks at 4.15 eV. Of that relaxation, 0.33 eV is the correction for the cell's size, mostly for the ions' polarisation beyond it. The motion and its forces are only those within the cell. By the forces that set off that motion, the phonons' mean energy is 50 meV, and so the Huang–Rhys factor is 22. That makes the band 0.55 eV wide at half its height in the cold, and 0.64 eV at 300 K. The two states' parabolas cross 3.9 eV up, which is the classical barrier to capture without light. Any error in HSE06's gap passes into these energies. Stiff modes rule the phonons' mean energy, so the Huang–Rhys factor is a lower bound. The electron is taken from its band's edge, though by this method it first traps itself in this crystal, by 0.36 eV, which would lower the zero-phonon line by as much. In our tests in GaN, this method's emission peaks were 0.15 to 0.9 eV too low.", "By this method a hole also traps itself in the perfect crystal, by 0.57 eV, so no more than the rest of its depth binds it to the defect.", "These numbers aren't settled, and are only for information. Counted from the valence-band top, the runs put the level (+1/0) at 0.50 eV.", "O₂ is taken as no richer than at 1000 K and 1 bar, and all else is at 0 K. With the Fermi level less than 3.27 eV below the conduction-band bottom its energy is below zero, so it would form until it had pushed the Fermi level back.", "The charge 0 is stable by only 0.17 eV, which is within this method's error, so it may not be stable at all. No charge more negative than −1 was calculated, so any level at which this In takes electrons into its own s shell is missing. This In has no valence electron left to give once the defect's charge is −1, so at +1 the further holes are on the host's atoms. Only the nearest neighbours are listed, so longer bonds may be left out. HSE06 often makes so wide a gap too narrow, by a few tenths of an eV or, in the widest, by over 2 eV, so levels may lie further from one edge or both than is given, and one just inside the true gap may be missed. The edges' error also passes into the formation energies of charged states, and of those with a shallow or localised carrier.", "The functionals r²SCAN and HSE06 agree that this defect can turn positive (a donor level) or negative (an acceptor level), but not on its charges: in r²SCAN it is stable at a charge of +1, 0 and −1; in HSE06 at +1 and −1. A level counts here however deep it is, and needn't dope the crystal. Further charges may be stable in each. No level has a value in two of them. These results aren't independent: the hybrid starts from r²SCAN's structures and spins and tries no other charge, and r²SCAN takes HSE06's band edges. The defect wasn't calculated in DD-RSH-CAM. The programs differ too, since r²SCAN's energies are our DFT code's and a hybrid's are VASP's, which can account for part of any disagreement. In r²SCAN, the two programs put this defect's levels up to 0.08 eV apart, or 1.2% of the gap.", "The remaining notes are on the crystal's structure and ground state.", "The crystal lies 20 meV per atom above another structure of this formula, a measured one (COD 1528988) in space group P2_1/c."]}, "run_times": {"this_property": ["Our DFT code, r²SCAN single point, 5 runs: from 13 s (12 atoms, 96 k-points) to 2.6 min (96 atoms, 1 k-point, charged cell) on 4 vCPUs, summing to 5.4 min.", "Our DFT code, HSE06 single point with band energies (12 atoms, 36 k-points, bands at 10 k-points): 60 s on 16 vCPUs (AMD EPYC).", "Our DFT code, r²SCAN single point with band energies, 2 runs (12 atoms, 128 k-points): 17 s (bands at 4 k-points) and 42 s (bands at 18 k-points) on 4 vCPUs.", "Our DFT code, r²SCAN DFPT Γ-point phonons, permittivity and Born charges with their ground state (12 atoms, 96 k-points, further k-points of its own for the field's response): 32 s on 16 vCPUs (AMD EPYC).", "pydefect, finite-size charge corrections, 37 runs: 1 to 5 s each on 4 vCPUs, summing to 82 s.", "Its runs, timed or not, include those on the perfect crystal, and any on an element, but not those behind its hull of competing phases."]}}